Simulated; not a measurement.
{"formula": "CoO2", "space_group": "C2/m", "property": "band gap", "method": {"name": "HSE06, without phonons or spin–orbit coupling", "program": "dft", "known_error": "In our tests on 44 magnetic insulators of 3d metals, HSE06 missed the measured gap, mostly an edge of absorption, by 0.7 eV on average, and was usually too wide."}, "notes": ["HSE06's band edges were sought on its k-mesh, at points where the ground state's bands lie at or near their edges, and where its own levels pointed to a narrower gap. So a place that symmetry doesn't fix is usually taken from those bands, and is only rough.", "Coordinates of k are in the reciprocal axes of the conventional cell.", "The remaining notes are on the crystal's structure and ground state.", "r²SCAN+U can choose the wrong magnetic order, or give one to a crystal that really has none."], "caution": "The crystal's structure or ground state is in some doubt; see the notes after the results.", "structure": {"cell": {"a": 13.177, "b": 2.846, "c": 9.238, "beta": 133.54}, "sites": [["Co", "4i", 0.1486, 0, 0.4803], ["Co", "4i", 0.3363, 0, 0.182], ["O", "4i", 0.0408, 0, 0.7162], ["O", "4i", 0.2924, 0, 0.9439], ["O", "4i", 0.3402, 0, 0.6413], ["O", "4i", 0.3478, 0, 0.3879]], "relaxed_in": "r²SCAN+U (U = 2.3 eV on Co)", "starting_structure": "a calculated one from the Materials Project"}, "values": {"band_gap_eV": 2.11, "gap_type": "indirect", "valence_top_at": "zone-boundary point k = (0, 0, 0.5)", "conduction_bottom_at": "near k = (0, 0.43, 0.48)", "least_direct_gap_eV": 2.33, "least_direct_gap_at": "near k = (0.03, 0.38, −0.03)", "sizes_of_the_largest_moments_within_atomic_spheres_μB": {"Co": 0.9, "O": 0.1}}, "ground_state": {"method": "r²SCAN+U", "program": "dft", "energy_above_hull_meV_per_atom": 159, "band_gap_eV": 1.15, "magnetic_order": "antiferromagnetic"}, "notes_on_the_results": {"notes": ["The remaining notes are on the crystal's structure and ground state.", "The crystal's relaxation began in space group I4/m with 12 atoms in the primitive cell, and didn't keep that symmetry.", "Another structure of this formula, one from our own calculations in space group Pnnm, lies 30 meV per atom below the crystal."]}, "run_times": {"this_property": ["HSE06 single point with band energies, with its SCF unconverged (12 atoms, 81 k-points, bands at 11 k-points, spin-polarised): 34 s on 16 vCPUs (AMD EPYC).", "HSE06 single point with band energies (12 atoms, 81 k-points, bands at 11 k-points, spin-polarised): 4.0 min on 16 vCPUs (AMD EPYC).", "Together these used 73 vCPU-minutes."]}}